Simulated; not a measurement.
{"formula": "VCo2Zn", "space_group": "Fm-3m", "property": "relaxed structure and formation energy", "method": {"name": "r²SCAN", "program": "dft", "known_error": "On magnetic metals in our tests, it missed measured formation enthalpies by 0.08 eV per atom and volumes by 2% on average. Its competing phases and elements may have used one too. Put on one zero, their energies agreed within 0.13 meV per atom in nine of ten, but about one magnetic run in fifty ended in another state."}, "notes": ["A learned potential took the relaxation's first steps, and DFT finished it. No distortion of lower symmetry was looked for, except any that an order of spins or orbitals brings, so the crystal may be unstable against one.", "The hull is built from a list of measured and predicted phases of these elements, in the same method. Most of those were relaxed by a learned potential and then loosely by DFT, which in a few left the potential's cell as it was.", "In our tests the cohesive energies of 22 transition metals missed by 0.4 eV per atom on average, and a compound carries its elements' errors in proportion.", "The states at the Fermi level are averaged over about 0.1 eV.", "The formation energy is relative to bcc V, ferromagnetic fcc Co (lower in r²SCAN than its usual form) and hcp Zn.", "Our list of phases has no other structure of this formula, so none was compared.", "The relaxed crystal is itself among the listed phases, one from the Materials Project.", "r²SCAN puts the magnetic metals Cr, Fe and Co too low in energy beside many of their compounds, so one that has been made can seem unstable, most of all where that element is among its competing phases. In our tests, the formation energies of CoSb, Co₂P, Zr₂Co, HfCo₂, FeGe, FeSi and Cr₃Si lay about 0.1 to 0.2 eV per atom above measured ones, but those of Pt's alloys with Cr or Fe (CrPt₃, FePt, FePt₃ and Fe₃Pt) lay about as far below.", "r²SCAN can give a metal moments that are too large, or that the real one lacks, and can choose the wrong order."], "caution": "Some of these results are doubtful; see the notes after them.", "values": {"formation_energy_eV_per_atom": -0.155, "energy_above_hull_meV_per_atom": 0, "cohesive_energy_eV_per_atom": 4.05, "band_gap_eV": 0.0, "states_at_fermi_level_per_eV_per_atom": 0.35, "unenhanced_sommerfeld_coefficient_mJ_per_K2_per_mol_of_atoms": 0.83, "density_g_per_cm3": 8.34, "volume_Å3_per_atom": 11.65, "magnetic_order": "antiferromagnetic", "kind_of_order_is_decided_in_this_method": true, "net_moment_μB_per_formula_unit": 0.0, "dimensions_of_bonding": 3, "is_polar": false, "nearest_neighbours_Å": {"Co–Zn": 2.47, "V–Co": 2.47}, "neighbours": {"V": "8 Co at 2.47 Å and 6 Zn at 2.86 Å", "Co": "4 Zn at 2.47 Å, 4 V at 2.47 Å and 6 Co at 2.86 Å", "Zn": "8 Co at 2.47 Å and 6 V at 2.86 Å"}, "lowest_mixture_of_other_formulas": [{"formula": "VCo", "space_group": "Pm-3m", "share_of_atoms": 0.5, "formation_energy_eV_per_atom": -0.155, "structure_is_from": "the Materials Project"}, {"formula": "Co2Zn3", "space_group": "P4_132", "share_of_atoms": 0.417, "formation_energy_eV_per_atom": -0.069, "structure_is_from": "our own calculations"}, {"formula": "Co", "share_of_atoms": 0.083}], "energy_above_that_mixture_meV_per_atom": -49}, "structure": {"cell": {"a": 5.713}, "sites": [["V", "4a", 0, 0, 0], ["Co", "8c", 0.25, 0.25, 0.25], ["Zn", "4b", 0.5, 0.5, 0.5]], "relaxed_in": "r²SCAN", "before_relaxation": {"source": "a calculated one from the Materials Project", "space_group": "Fm-3m", "cell": {"a": 5.69}, "sites": [["V", "4a", 0, 0, 0], ["Co", "8c", 0.25, 0.25, 0.25], ["Zn", "4b", 0.5, 0.5, 0.5]]}}, "notes_on_the_results": {"notes": ["In its magnetic order, a distortion strains the crystal by up to 2.8%, which is averaged out in the structure that is given."]}, "run_times": {"relaxation_and_ground_state": ["The learned potential PET-OMat, first guess at the structure, which DFT may not use (4 atoms): 11 s on 4 vCPUs (AMD EPYC).", "r²SCAN single point, 2 runs (4 atoms, spin-polarised): 7 s (6×6×6 k-mesh) and 16 s (1,024 k-points, light settings) on 4 vCPUs (AMD EPYC).", "r²SCAN relaxation (4 atoms, 9×9×9 k-mesh, spin-polarised, 5 steps): 8 s on 4 vCPUs (AMD EPYC).", "r²SCAN relaxation, 2 runs (spin-polarised): 12 s (4 atoms, 17×17×17 k-mesh, 5 steps) and 14 s (8 atoms, 392 k-points, 6 steps) on 16 vCPUs.", "r²SCAN single point, 10 runs: from 5 s (4 atoms, 1,024 k-points, light settings) to 22 s (8 atoms, 864 k-points, spin-polarised) on 4 vCPUs (AMD EPYC), summing to 2.0 min.", "r²SCAN single point with band energies (8 atoms, 864 k-points, bands at 205 k-points, spin-polarised): 15 s on 16 vCPUs (AMD EPYC).", "Together these used 22 vCPU-minutes."]}}